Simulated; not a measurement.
{"title": "Selective deposition: binding and first reactions of RuCp₂ [bis(cyclopentadienyl)ruthenium] on amorphous Ta₂O₅ with 4.7 OH per nm²", "notation": "A star marks what is bound to the surface. Cp is cyclopentadienyl.", "series": [{"series": "Selective deposition: RuCp₂ [bis(cyclopentadienyl)ruthenium] on each surface", "what_changes": "the surface"}, {"series": "Selective deposition: each precursor on amorphous Ta₂O₅ with 4.7 OH per nm²", "what_changes": "the precursor"}], "method": {"slab": "The slab was cut from a glass that the learned potential PET-MAD-S 1.6 quenched from the melt, and that r²SCAN+rVV10 relaxed to zero stress. Its lower part is held, and carries three split water molecules. That potential placed the water, and annealed the slab, and r²SCAN+rVV10 then chose among several forms. For this record DFT relaxed all but the 49 held atoms of the slab's 102 (Ta₂₄H₁₂O₆₆), in a periodic cell of 11.13 by 11.42 Å at 92° (1.27 nm²) that is 32.5 Å high.", "dft": "Plane-wave PAW DFT, with a cutoff of 540 eV (around which the plane waves fade out), the Γ point alone, Gaussian smearing of 0.01 eV and a dipole correction. Each gas is one molecule in a box, at the same cutoff. Structures were converged on r²SCAN+rVV10's own forces, to 0.03 eV/Å unless a doubt says otherwise, by our optimiser, in which a learned potential only chooses the next point. Each energy is then a single point with a search for lower electronic states, magnetic ones included. The values in HSE06-D3(BJ), optB88-vdW, rev-vdW-DF2 and ωB97M-V are such single points on r²SCAN+rVV10's structures, and not those methods' own minima or saddles.", "search_for_poses": "Poses of the whole molecule were proposed by the learned potential PET-MAD-S 1.6.0 and another learned potential, from 240 starts and by brief heating. DFT relaxed 7 of the lowest. The bound state is the lowest that stayed whole, of those and of the reactions' own starts, and a lower one may exist.", "search_for_reactions": "The sorts of reaction were chosen by rule, from the molecule's groups and the face's sites. Each was searched with the potential PET-MAD (PET-MAD-S 1.6, learned from r²SCAN without spin), with D3(BJ) added, from many docked starts at a few sites of each kind and from the lowest poses, by climbing from half-made bonds and by driving them. A second search with a learned potential proposed further paths. DFT followed the likeliest paths of the likeliest sorts, going by their tops and by how firmly their products are held. A product is its own path's, and a lower one may lie at another site. A saddle has a negative curvature in DFT, and was followed down on both sides. No barrier was searched for between the gas, the bound state and a path's own start. A lower path, or another reaction altogether, may exist.", "warnings": "The optimiser's points go through the program's interface for dynamics, which can warn of a trajectory's energy whenever the search jumps to an unrelated structure. A real change of electronic state at a given structure shows against its single point, and is then listed as a doubt.", "states": "All of these are r²SCAN+rVV10's, unless a key names another method. An atom's number is its place in the cell, and a bonded neighbour is any atom within about 1.3 times the sum of the covalent radii, which at a saddle can be a mere contact. Energies count from the surface before the step, with any arriving gas far away. An imaginary wavenumber is from DFT's curvature along a direction that the optimiser's model gave, so its size is a lower limit. A slab's gap and edges are those of the whole thin slab at its k-points, surface states and underside included, so they aren't the material's own. Where a molecule has no bound empty level, its LUMO is a state of its box. The dipole is the whole cell's, and is positive where its positive end is on top. Lists of vibrations hold the other atoms still, and so can give a smaller imaginary one. Positions are those of the molecule and the atoms that hold it, with the vacuum along +z."}, "known_errors": ["This method's transition states missed our check against measurements: r²SCAN+rVV10 put 18 of 19, mostly of small molecules on silicon and metals, lower against the gas than experiments do, and was off by 0.38 eV on average (76% of their mean size, or 3.7 decades in a rate at 250 °C), and rev-vdW-DF2 by 0.30 eV (59%). A second check judged r²SCAN+rVV10's mean errors by pass marks that we fixed beforehand. Its measurements are mostly of small molecules, and its desorptions mostly of weakly bound ones, near 200 K. The 55 free-energy barriers to desorption from metals were 22% off, mostly too high, which passes, but is no better than guessing one value for all (rev-vdW-DF2 was 30% off, mostly too low, and misses). Without Au and Ag r²SCAN+rVV10's error is 32%, which would miss. The 31 on bare oxides and graphite were 18% off, which passes (rev-vdW-DF2 was 29% off, and misses). The 20 prefactors of desorption were 1.5 decades off, mostly too high, which only just passes, but is no better than guessing one value for all. The 16 free-energy barriers to a first reaction on metals were 26% off, mostly too low, which misses (rev-vdW-DF2 was 26% off, mostly too low, and misses). The 14 free-energy barriers to a layer's decomposition on metals were 51% off, mostly too high, which misses, and is no better than guessing one value for all (rev-vdW-DF2 was 50% off, and misses). The worst was four times too high, in a perfect layer that left its fragments no free site, and 3 more layers gave no value. The 10 chances that a precursor reacts at a collision were 4.2 decades off, too high in 8, which misses, and is no better than guessing one value for all (rev-vdW-DF2 was 4.0 decades off, too high in 8, and misses). About half of those references are our estimates from the dose that saturates a face, whereas the calculation is for its best site. The 12 chances that H₂ or CH₄ reacts at a collision with a metal were 1.6 decades off, too high in 12, which passes (rev-vdW-DF2 was 1.0 decades off, too high in 10, and passes). The 43 full layers' densities were 27% off, which misses. On metals the outcome was right for 42 of 43 molecules that react on heating, and 18 of 27 that leave whole, which misses. Another 5 of its slowest cases hadn't ended. No rate was checked for a precursor of Mo, Ru or Hf, on a native oxide, or for any precursor on a layer.", "In r²SCAN+rVV10, 39 bound states moved by 0.02 eV on average (1% of the binding), and by 0.2 eV at most. The tops of 34 fastest reactions moved by 0.11 eV (11% of the barrier): four were lower by 0.1 to 0.5 eV, and three were higher, the worst by 0.8 and 1.2 eV. Once a slower reaction's top fell by 0.5 eV, which made it the fastest. Both searches share their potentials and their rules for sites, so they can miss the same path.", "Outside the rates, energies are electronic ones, extrapolated to no smearing, with no zero-point, thermal or entropy terms and no spin–orbit coupling. They hold for this slab and coverage, and the slab's size wasn't varied for this case.", "The face is one ideal slab, without steps, defects or impurities other than any that its description names, and it carries one such molecule in each cell.", "These are calculated steps on ideal slabs, and no forecast of whether or where a film grows, even where the methods agree. A rule that we built on such steps called 22 of 50 published cases of selective deposition rightly (44%), where always saying “no selectivity” gets 25.", "The Ta₂O₅ slab isn't in its lowest form. The values here count from the slab as it was prepared, unless they say otherwise."], "doubts": ["This is one patch of 1.3 nm² of one glass, whose sites differ from each other and from other patches'."], "binding": {"value": {"quantity": "adsorption energy, which is negative where it binds. With its sign turned it's the barrier to desorption, if none lies in the way of adsorption", "eV": {"r²SCAN+rVV10": -1.15, "HSE06-D3(BJ)": -1.32, "optB88-vdW": -1.21, "rev-vdW-DF2": -0.96, "ωB97M-V": -1.2}, "agreement": "The slab's 5 methods with dispersion agree on the sign, and span 0.36 eV, or 31% of r²SCAN+rVV10's value."}, "relaxed_poses_above_the_lowest_in_r²SCAN+rVV10_eV": "0.00, 0.00, 0.03, 0.04, 0.04, 0.04, 0.05. These are the relaxations' own energies, before any search for a lower magnetic state.", "shortest_distances_Å": {"its Ru to the face's H": 2.58}, "states": {"the surface alone": {"bonded_neighbours_Å": {"H98": "O97 0.96", "H99": "O82 0.96"}, "bader_charges_e": {"H98": 0.58, "H99": 0.62}, "gap_eV": {"r²SCAN+rVV10": 3.77, "HSE06-D3(BJ)": 4.87}, "band_edges_from_the_vacuum_eV": {"r²SCAN+rVV10": {"highest_filled": -6.63, "lowest_empty": -2.87}, "HSE06-D3(BJ)": {"highest_filled": -7.41, "lowest_empty": -2.54}}, "dipole_e_Å": 0.37}, "the free molecule": {"bonded_neighbours_Å": {"Ru103": "10 C at 2.18 to 2.18", "C116": "H121 1.08, C117 1.43, C115 1.43, Ru103 2.18"}, "bader_charges_e": {"Ru103": 0.66, "C116": -0.11}, "homo_lumo_gap_eV": {"r²SCAN+rVV10": 4.29, "HSE06-D3(BJ)": 5.16}}, "the bound molecule": {"bonded_neighbours_Å": {"H98": "O97 0.97", "H99": "O82 0.97", "Ru103": "10 C at 2.18 to 2.19", "C116": "H121 1.08, C117 1.44, C115 1.44, Ru103 2.18"}, "bader_charges_e": {"H98": 0.59, "H99": 0.63, "Ru103": 0.65, "C116": -0.17, "sum over the atoms from the gas": 0.07}, "gap_eV": {"r²SCAN+rVV10": 2.29, "HSE06-D3(BJ)": 3.38}, "dipole_e_Å": 0.52}}, "vibrations": {"method": "r²SCAN+rVV10, harmonic, with imaginary wavenumbers written as negative", "moving_atoms": "C10H10Ru", "zero_point_energy_less_the_reactants_eV": 0.05, "wavenumbers_per_cm": [3241, 3237, 3230, 3230, 3224, 3223, 3215, 3214, 3211, 3208, 1434, 1432, 1429, 1425, 1381, 1377, 1359, 1352, 1273, 1273, 1121, 1111, 1076, 1070, 1067, 1060, 1020, 1016, 1008, 1004, 942, 927, 910, 896, 882, 868, 857, 851, 846, 842, 828, 823, 821, 818, 614, 610, 603, 601, 459, 457, 402, 398, 385, 338, 175, 162, 92, 85, 58, 52, 46, 38, 28]}, "positions_Å": "O82 -2.69 4.23 17.67; O97 2.49 5.30 15.75; H98 2.32 4.55 16.34; H99 -1.82 4.22 18.10; Ru103 2.02 3.14 18.48; C104 3.99 3.03 17.52; C105 3.77 1.85 18.30; C106 3.61 2.24 19.66; C107 3.73 3.67 19.73; C108 3.97 4.15 18.41; H109 4.17 3.06 16.46; H110 3.74 0.84 17.93; H111 3.43 1.58 20.50; H112 3.66 4.27 20.62; H113 4.11 5.18 18.12; C114 0.20 2.10 17.90; C115 0.38 3.23 17.05; C116 0.36 4.41 17.88; C117 0.17 3.99 19.24; C118 0.07 2.56 19.25; H119 0.16 1.07 17.57; H120 0.48 3.21 15.98; H121 0.46 5.43 17.52; H122 0.11 4.64 20.10; H123 -0.07 1.94 20.12"}, "reactions": [{"sort": "exchange of its C₅H₅ with the face's O–H", "equation": "O–H* + RuCp₂ → O–Ru(C₅H₅)* + CpH", "reacting_bonds": {"where_the_path's_search_began": "at an OH bonded to two Ta, with that group's own hydrogen", "bonds_to_form": ["H96–C104", "Ru103–O79"], "bonds_to_break": ["O79–H96"], "bonds_free_to_break_or_stay": ["Ru103–C104", "Ru103–C105", "Ru103–C106", "Ru103–C107", "Ru103–C108"]}, "outcome": "One saddle was found on the path.", "values": [{"quantity": "barrier, from the bound molecule to the highest saddle", "eV": {"r²SCAN+rVV10": 1.44, "HSE06-D3(BJ)": 1.57, "optB88-vdW": 1.22, "rev-vdW-DF2": 1.34, "ωB97M-V": 1.61}, "agreement": "The slab's 5 methods with dispersion span 0.39 eV, or 27% of r²SCAN+rVV10's value."}, {"quantity": "energy of the highest saddle, from the reactants apart", "eV": {"r²SCAN+rVV10": 0.29, "HSE06-D3(BJ)": 0.25, "optB88-vdW": 0.01, "rev-vdW-DF2": 0.38, "ωB97M-V": 0.41}, "agreement": "The slab's 5 methods with dispersion agree on the sign, and span 0.40 eV, or 138% of r²SCAN+rVV10's value."}, {"quantity": "reaction energy with all the products on the surface, from the reactants apart", "eV": {"r²SCAN+rVV10": -0.19, "HSE06-D3(BJ)": -0.12, "optB88-vdW": -0.44, "rev-vdW-DF2": -0.06, "ωB97M-V": -0.02}, "agreement": "The slab's 5 methods with dispersion agree on the sign, and span 0.42 eV, or 221% of r²SCAN+rVV10's value."}, {"quantity": "reaction energy with the by-product in the gas, from the reactants apart", "eV": {"r²SCAN+rVV10": 1.22, "HSE06-D3(BJ)": 1.21, "optB88-vdW": 1.03, "rev-vdW-DF2": 1.29, "ωB97M-V": 1.29}, "agreement": "The slab's 5 methods with dispersion agree on the sign, and span 0.26 eV, or 21% of r²SCAN+rVV10's value."}, {"quantity": "desorption energy of the by-product, which includes the surface's relaxation afterwards, with no barrier searched for", "eV": {"r²SCAN+rVV10": 1.42, "HSE06-D3(BJ)": 1.33, "optB88-vdW": 1.48, "rev-vdW-DF2": 1.35, "ωB97M-V": 1.32}, "agreement": "The slab's 5 methods with dispersion agree on the sign, and span 0.16 eV, or 11% of r²SCAN+rVV10's value."}], "states": [{"state": "the path's start", "is": "a minimum", "energy_eV": -1.08, "lengths_Å": {"H96–C104": 2.47, "Ru103–O79": 3.55, "O79–H96": 0.98, "Ru103–C104": 2.2, "Ru103–C105": 2.2, "Ru103–C106": 2.19, "Ru103–C107": 2.17, "Ru103–C108": 2.18}, "bonded_neighbours_Å": {"O79": "H96 0.98, Ta62 2.09, Ta77 2.14", "H96": "O79 0.98", "Ru103": "10 C at 2.17 to 2.20", "C104": "H109 1.08, C108 1.43, C105 1.43, Ru103 2.20", "C105": "H110 1.08, C106 1.43, C104 1.43, Ru103 2.20", "C106": "H111 1.08, C105 1.43, C107 1.43, Ru103 2.19", "C107": "H112 1.08, C106 1.43, C108 1.43, Ru103 2.17", "C108": "H113 1.08, C104 1.43, C107 1.43, Ru103 2.18"}, "bader_charges_e": {"O79": -1.29, "H96": 0.6, "Ru103": 0.64, "C104": -0.12, "C105": -0.12, "C106": -0.11, "C107": -0.11, "C108": -0.11, "sum over the atoms from the gas": 0.06}, "gap_eV": {"r²SCAN+rVV10": 2.17, "HSE06-D3(BJ)": 3.25}, "dipole_e_Å": 0.4}, {"state": "the saddle", "is": "a saddle", "energy_eV": 0.29, "lengths_Å": {"H96–C104": 1.11, "Ru103–O79": 2.96, "O79–H96": 2.07, "Ru103–C104": 2.43, "Ru103–C105": 2.21, "Ru103–C106": 2.2, "Ru103–C107": 2.19, "Ru103–C108": 2.21}, "angles_deg": {"O79–H96–C104": 149, "Ru103–C104–H96": 81, "H96–O79–Ru103": 56, "C104–Ru103–O79": 69, "C105–Ru103–O79": 84, "C106–Ru103–O79": 121, "C107–Ru103–O79": 129, "C108–Ru103–O79": 95}, "imaginary_wavenumber_per_cm": 70, "bonded_neighbours_Å": {"O79": "Ta62 1.98, Ta77 1.99", "H96": "C104 1.11", "Ru103": "10 C at 2.12 to 2.43", "C104": "H109 1.10, H96 1.11, C108 1.50, C105 1.50, Ru103 2.43", "C105": "H110 1.08, C106 1.40, C104 1.50, Ru103 2.21", "C106": "H111 1.08, C105 1.40, C107 1.44, Ru103 2.20", "C107": "H112 1.08, C108 1.40, C106 1.44, Ru103 2.19", "C108": "H113 1.08, C107 1.40, C104 1.50, Ru103 2.21"}, "bader_charges_e": {"O79": -1.24, "H96": 0.11, "Ru103": 0.79, "C104": -0.05, "C105": -0.11, "C106": -0.08, "C107": -0.09, "C108": -0.12}, "gap_eV": {"r²SCAN+rVV10": 2.37, "HSE06-D3(BJ)": 3.55}, "dipole_e_Å": 0.96}, {"state": "the path's end", "is": "a minimum", "energy_eV": -0.19, "lengths_Å": {"H96–C104": 1.08, "Ru103–O79": 2.19, "O79–H96": 2.34, "Ru103–C104": 2.75, "Ru103–C105": 2.28, "Ru103–C106": 2.17, "Ru103–C107": 2.14, "Ru103–C108": 2.24}, "bonded_neighbours_Å": {"O79": "Ta62 2.03, Ta77 2.06, Ru103 2.19", "H96": "C104 1.08", "Ru103": "9 C at 2.14 to 2.28, O79 2.19", "C104": "H96 1.08, H109 1.10, C108 1.51, C105 1.51", "C105": "H110 1.08, C106 1.40, C104 1.51, Ru103 2.28", "C106": "H111 1.08, C105 1.40, C107 1.44, Ru103 2.17", "C107": "H112 1.08, C108 1.41, C106 1.44, Ru103 2.14", "C108": "H113 1.08, C107 1.41, C104 1.51, Ru103 2.24"}, "bader_charges_e": {"O79": -1.23, "H96": 0.05, "Ru103": 0.9, "C104": 0.08, "C105": -0.11, "C106": -0.1, "C107": -0.1, "C108": -0.11}, "gap_eV": {"r²SCAN+rVV10": 2.77, "HSE06-D3(BJ)": 3.75}, "dipole_e_Å": 0.84}, {"state": "the surface after the step", "is": "a minimum", "lengths_Å": {"Ru103–O79": 2.06}, "bonded_neighbours_Å": {"O79": "Ta62 2.01, Ta77 2.07, Ru103 2.06", "Ru103": "O79 2.06, O71 2.08, C114 2.09, C117 2.10, C115 2.10, C118 2.12, C116 2.13"}, "bader_charges_e": {"O79": -1.23, "Ru103": 0.87}, "gap_eV": {"r²SCAN+rVV10": 2.21, "HSE06-D3(BJ)": 3.43}, "band_edges_from_the_vacuum_eV": {"r²SCAN+rVV10": {"highest_filled": -5.11, "lowest_empty": -2.9}, "HSE06-D3(BJ)": {"highest_filled": -5.91, "lowest_empty": -2.48}}, "dipole_e_Å": 0.44, "other_bonds_since_the_reactants": "O71–Ru103 formed"}, {"state": "the leaving gas", "is": "a molecule of C₅H₆", "lengths_Å": {"H96–C104": 1.1}, "bonded_neighbours_Å": {"H96": "C104 1.10", "C104": "H109 1.10, H96 1.10, C105 1.50, C108 1.50", "C105": "H110 1.08, C106 1.35, C104 1.50", "C106": "H111 1.08, C105 1.35, C107 1.46", "C107": "H112 1.08, C108 1.35, C106 1.46", "C108": "H113 1.08, C107 1.35, C104 1.50"}, "bader_charges_e": {"H96": 0.03, "C104": 0.02, "C105": -0.05, "C106": -0.04, "C107": -0.04, "C108": -0.05}, "homo_lumo_gap_eV": {"r²SCAN+rVV10": 4.15, "HSE06-D3(BJ)": 5.0}}], "vibrations_at_its_top": {"method": "r²SCAN+rVV10, harmonic, with imaginary wavenumbers written as negative", "moving_atoms": "C10H11O2Ru", "zero_point_energy_less_the_reactants_eV": 0.01, "wavenumbers_per_cm": [3231, 3228, 3225, 3220, 3215, 3204, 3201, 3188, 3181, 2946, 2879, 1476, 1458, 1431, 1424, 1407, 1382, 1370, 1358, 1292, 1288, 1262, 1130, 1112, 1087, 1081, 1076, 1068, 1064, 1036, 1003, 992, 954, 943, 940, 933, 925, 914, 890, 856, 844, 842, 835, 826, 822, 805, 742, 710, 604, 602, 584, 563, 539, 470, 443, 422, 399, 358, 347, 329, 293, 262, 217, 155, 113, 102, 92, 69, 57, 35, 23, -121]}, "positions_Å": {"the saddle": "Ta62 8.14 10.21 14.20; Ta77 6.21 11.71 16.06; O79 7.94 10.73 16.10; H96 9.60 11.95 16.32; Ru103 10.17 10.14 17.96; C104 10.68 12.05 16.55; C105 11.44 10.79 16.28; C106 12.26 10.47 17.37; C107 11.92 11.36 18.45; C108 10.90 12.22 18.02; H109 10.99 12.90 15.91; H110 11.47 10.28 15.32; H111 12.98 9.67 17.40; H112 12.36 11.33 19.44; H113 10.44 13.00 18.62; C114 8.71 8.48 17.89; C115 8.37 9.39 18.96; C116 9.44 9.41 19.88; C117 10.48 8.57 19.35; C118 10.01 7.96 18.14; H119 8.15 8.29 17.00; H120 7.47 9.99 19.01; H121 9.50 10.00 20.79; H122 11.45 8.39 19.81; H123 10.57 7.31 17.49", "the surface after the step": "Ta62 8.12 10.30 14.10; O71 8.65 8.54 14.94; Ta77 6.12 11.74 16.05; O79 7.85 10.61 16.07; Ru103 8.48 8.87 16.99; C114 7.89 7.23 18.12; C115 7.46 8.45 18.77; C116 8.62 9.22 19.08; C117 9.76 8.49 18.61; C118 9.32 7.24 18.05; H119 7.22 6.48 17.73; H120 6.43 8.72 18.97; H121 8.63 10.20 19.53; H122 10.78 8.83 18.62; H123 9.96 6.50 17.59"}}, {"sort": "scission of its Ru–C₅H₅ bond", "equation": "RuCp₂ → Ru(C₅H₅)* + C₅H₅*", "reacting_bonds": {"where_the_path's_search_began": "with the molecule's Ru brought to an OH bonded to one Ta, and its C to a Ta atom bonded to five O, across the bond between those", "bonds_to_form": ["Ru103–O82", "C116–Ta72"], "bonds_to_break": ["Ru103–C114", "Ru103–C115", "Ru103–C116", "Ru103–C117", "Ru103–C118"], "bonds_free_to_break_or_stay": ["O82–Ta72"]}, "outcome": "Three saddles were found on the path.", "doubts": ["Some of these results are doubtful; see the notes after them."], "values": [{"quantity": "barrier, from the bound molecule to the highest saddle", "eV": {"r²SCAN+rVV10": 2.51, "HSE06-D3(BJ)": 2.76, "optB88-vdW": 2.4, "rev-vdW-DF2": 2.51, "ωB97M-V": 2.74}, "agreement": "The slab's 5 methods with dispersion span 0.36 eV, or 14% of r²SCAN+rVV10's value."}, {"quantity": "energy of the highest saddle, from the reactants apart", "eV": {"r²SCAN+rVV10": 1.35, "HSE06-D3(BJ)": 1.44, "optB88-vdW": 1.19, "rev-vdW-DF2": 1.54, "ωB97M-V": 1.54}, "agreement": "The slab's 5 methods with dispersion agree on the sign, and span 0.35 eV, or 26% of r²SCAN+rVV10's value."}, {"quantity": "reaction energy with all the products on the surface, from the reactants apart", "eV": {"r²SCAN+rVV10": 0.93, "HSE06-D3(BJ)": 1.02, "optB88-vdW": 0.81, "rev-vdW-DF2": 1.17, "ωB97M-V": 1.12}, "agreement": "The slab's 5 methods with dispersion agree on the sign, and span 0.36 eV, or 39% of r²SCAN+rVV10's value."}], "notes": ["Where two minima follow each other on the path, the saddle between them wasn't located. They can differ in conformation or in bonding."], "states": [{"state": "saddle 3", "is": "a saddle", "energy_eV": 1.35, "lengths_Å": {"Ru103–O82": 2.13, "C116–Ta72": 2.61, "Ru103–C114": 3.76, "Ru103–C115": 4.41, "Ru103–C116": 4.34, "Ru103–C117": 3.6, "Ru103–C118": 3.17, "O82–Ta72": 1.99}, "angles_deg": {"C114–Ru103–O82": 50, "C115–Ru103–O82": 35, "C116–Ru103–O82": 39, "C117–Ru103–O82": 57, "C118–Ru103–O82": 64, "Ta72–O82–Ru103": 90, "Ru103–C116–Ta72": 41, "O82–Ta72–C116": 80}, "imaginary_wavenumber_per_cm": 30, "bonded_neighbours_Å": {"Ta72": "O56 1.92, O66 1.94, O82 1.99, O68 2.01, O63 2.03, C117 2.47, C116 2.61", "O82": "H99 0.98, Ta72 1.99, Ru103 2.13", "Ru103": "C108 2.08, C107 2.09, C104 2.10, C105 2.12, C106 2.15, O82 2.13, O68 2.24", "C114": "H119 1.08, C118 1.41, C115 1.41", "C115": "H120 1.08, C114 1.41, C116 1.41", "C116": "H121 1.08, C115 1.41, C117 1.43, Ta72 2.61", "C117": "H122 1.08, C118 1.42, C116 1.43, Ta72 2.47", "C118": "H123 1.08, C114 1.41, C117 1.42"}, "bader_charges_e": {"Ta72": 2.88, "O82": -1.2, "Ru103": 0.82, "C114": -0.09, "C115": -0.07, "C116": -0.2, "C117": -0.24, "C118": -0.09, "sum over the atoms from the gas": 0.29}, "gap_eV": {"r²SCAN+rVV10": 2.16, "HSE06-D3(BJ)": 3.12}, "dipole_e_Å": 0.62, "other_bonds_since_the_reactants": "O68–Ru103 formed"}, {"state": "the path's end", "is": "a minimum", "energy_eV": 0.93, "lengths_Å": {"Ru103–O82": 2.17, "C116–Ta72": 2.42, "Ru103–C114": 4.74, "Ru103–C115": 4.98, "Ru103–C116": 4.75, "Ru103–C117": 4.33, "Ru103–C118": 4.32, "O82–Ta72": 1.98}, "bonded_neighbours_Å": {"Ta72": "O56 1.92, O82 1.98, O68 2.01, O63 2.01, O66 2.04, C116 2.42, C117 2.50", "O82": "H99 0.97, Ta72 1.98, Ru103 2.17", "Ru103": "C104 2.09, C108 2.10, C105 2.11, C107 2.11, C106 2.13, O82 2.17, O66 2.27, O68 2.29", "C114": "H119 1.08, C115 1.40, C118 1.41", "C115": "H120 1.08, C114 1.40, C116 1.41", "C116": "H121 1.08, C115 1.41, C117 1.44, Ta72 2.42", "C117": "H122 1.08, C118 1.41, C116 1.44, Ta72 2.50", "C118": "H123 1.08, C117 1.41, C114 1.41"}, "bader_charges_e": {"Ta72": 2.87, "O82": -1.21, "Ru103": 0.88, "C114": -0.1, "C115": -0.06, "C116": -0.27, "C117": -0.22, "C118": -0.05, "sum over the atoms from the gas": 0.32}, "gap_eV": {"r²SCAN+rVV10": 2.1, "HSE06-D3(BJ)": 3.08}, "dipole_e_Å": 0.53, "other_bonds_since_the_reactants": "O66–Ru103, O68–Ru103 and Ta72–C117 formed"}], "notes_on_the_results": {"doubts": ["At saddle 3 none of the step's own bonds is clearly forming or breaking: each is either well beyond a bond's length or little changed by the unstable mode, in which H123 moves most. So it's either a very loose saddle or that of another motion on the way, such as a group's turning. Values that rest on it are this path's, and a better path may lie lower."]}}], "rates": {"about": "Rates are by transition-state theory, from each named method's energies on r²SCAN+rVV10's structures, with a value for each temperature. The spread is the range of the methods' logarithms. rev-vdW-DF2 and optB88-vdW are close kin, so their agreement shows little. Gases are ideal, with their translation, rigid rotation, symmetry number and spin. Calculated vibrations are r²SCAN+rVV10's harmonic ones, of the whole molecule and of the surface's light atoms that it engages. A small imaginary one counts as real, and any under 50 cm⁻¹ is raised to that. Estimated vibrations come from a rule of ours, which turns a gas's rigid motions into soft vibrations and is fitted to calculated ones, so their prefactors are only typical ones. On 919 calculated states, most of them outside that fit, it misses the free energy's thermal part by 12% on average (about 13-fold in a rate at 280 °C), and by far more with bulky ligands, so it's shifted to match a like calculated state where there is one. Every site is taken to cover 0.2 nm², to match the calculated one, to ignore its neighbours and to trap each molecule that strikes it while it's empty. Desorption follows from that by detailed balance. “At once” marks a constant over kT/h, about 10¹³ s⁻¹, where this theory fails and no spread is given. A reaction's rate is how fast an unreacted site is converted for good, if that were its only reaction. A product can fall back until its by-product leaves, or until a further step uses it up, which is assumed to take a second. Only the time that a site spends unreacted is counted, so a rate can exceed that step's. The rate includes the wait for a molecule, so it can't exceed the collisions, and methods that all reach that limit may still differ on the barrier. Tunnelling, other conformers and a weakly bound molecule's free gliding are left out, so the spread isn't the whole error. These are single steps on an ideal face, and not rates of growth.", "celsius": [150, 250, 350, 450], "gas_pressure_Pa": 10, "log10_collisions_with_a_site_per_second": [4.2, 4.2, 4.1, 4.1], "the_whole_molecule": {"vibrations": "calculated", "entropy_of_adsorption_J_per_mol_K_at_250_C_and_1_bar": -167, "desorption": {"log10_prefactor_per_second_at_250_C": 16.7, "arrhenius_activation_energy_eV_at_250_C": {"r²SCAN+rVV10": 1.03, "rev-vdW-DF2": 0.84, "optB88-vdW": 1.09, "HSE06-D3(BJ)": 1.2, "ωB97M-V": 1.08}, "log10_rate_constant_per_second": {"r²SCAN+rVV10": [4.4, 6.8, 8.3, 9.5], "rev-vdW-DF2": [6.7, 8.6, 9.9, 10.8], "optB88-vdW": [3.7, 6.2, 7.9, 9.1], "HSE06-D3(BJ)": [2.4, 5.2, 7.0, 8.3], "ωB97M-V": [3.9, 6.3, 8.0, 9.2], "spread": [4.3, 3.4, 2.9, 2.5]}}, "log10_share_of_sites_taken_if_it_did_not_react": {"r²SCAN+rVV10": [-0.4, -2.6, -4.2, -5.4], "rev-vdW-DF2": [-2.5, -4.4, -5.8, -6.7], "optB88-vdW": [-0.1, -2.0, -3.7, -4.9], "HSE06-D3(BJ)": [0.0, -1.0, -2.9, -4.2], "ωB97M-V": [-0.2, -2.2, -3.8, -5.0], "spread": [2.5, 3.4, 2.9, 2.5]}}, "reactions": [{"equation": "O–H* + RuCp₂ → O–Ru(C₅H₅)* + CpH", "vibrations": "calculated", "over_its_transition_state_from_the_bound_molecule": {"log10_prefactor_per_second_at_250_C": 12.1, "arrhenius_activation_energy_eV_at_250_C": {"r²SCAN+rVV10": 1.4, "rev-vdW-DF2": 1.3, "optB88-vdW": 1.18, "HSE06-D3(BJ)": 1.53, "ωB97M-V": 1.57}, "log10_rate_constant_per_second": {"r²SCAN+rVV10": [-4.6, -1.4, 0.7, 2.3], "rev-vdW-DF2": [-3.4, -0.4, 1.6, 3.0], "optB88-vdW": [-2.0, 0.7, 2.5, 3.8], "HSE06-D3(BJ)": [-6.2, -2.7, -0.3, 1.4], "ωB97M-V": [-6.6, -3.0, -0.6, 1.1], "spread": [4.6, 3.7, 3.1, 2.7]}}, "log10_reverse_rate_constant_per_second": {"r²SCAN+rVV10": [7.8, 8.8, 9.5, 10.0], "rev-vdW-DF2": [8.3, 9.2, 9.9, 10.3], "optB88-vdW": [8.1, 9.1, 9.7, 10.2], "HSE06-D3(BJ)": [9.0, 9.8, 10.4, 10.7], "ωB97M-V": [8.4, 9.3, 9.9, 10.4], "spread": [1.2, 1.0, 0.9, 0.7]}, "desorption_of_its_by_product": {"log10_prefactor_per_second_at_250_C": 18.2, "arrhenius_activation_energy_eV_at_250_C": {"r²SCAN+rVV10": 1.28, "rev-vdW-DF2": 1.22, "optB88-vdW": 1.34, "HSE06-D3(BJ)": 1.19, "ωB97M-V": 1.18}, "log10_rate_constant_per_second": {"r²SCAN+rVV10": [2.9, 5.8, 7.8, 9.2], "rev-vdW-DF2": [3.6, 6.4, 8.3, 9.6], "optB88-vdW": [2.2, 5.3, 7.3, 8.8], "HSE06-D3(BJ)": [4.0, 6.7, 8.5, 9.8], "ωB97M-V": [4.1, 6.8, 8.6, 9.9], "spread": [1.9, 1.5, 1.3, 1.1]}}, "log10_chance_that_a_colliding_molecule_reacts_before_it_leaves": {"r²SCAN+rVV10": [-13.9, -11.2, -9.3, -8.0], "rev-vdW-DF2": [-14.7, -11.8, -9.9, -8.5], "optB88-vdW": [-11.6, -9.3, -7.8, -6.7], "HSE06-D3(BJ)": [-13.7, -11.0, -9.2, -7.9], "ωB97M-V": [-14.8, -11.9, -9.9, -8.6], "spread": [3.2, 2.6, 2.1, 1.9]}, "log10_rate_per_site_per_second_if_it_were_the_only_reaction": {"r²SCAN+rVV10": [-9.9, -7.0, -5.2, -3.9], "rev-vdW-DF2": [-10.5, -7.6, -5.7, -4.4], "optB88-vdW": [-8.1, -5.2, -3.6, -2.6], "HSE06-D3(BJ)": [-11.3, -6.9, -5.0, -3.8], "ωB97M-V": [-11.1, -7.7, -5.8, -4.5], "spread": [3.2, 2.5, 2.2, 1.9]}}, {"equation": "RuCp₂ → Ru(C₅H₅)* + C₅H₅*", "note": "By r²SCAN+rVV10 at 150 °C its product mostly falls back, so its rate rests on the assumed further step, and would be higher if that is quicker.", "vibrations": "calculated and estimated", "over_its_transition_state_from_the_bound_molecule": {"log10_prefactor_per_second_at_250_C": 12.1, "log10_rate_constant_per_second": {"r²SCAN+rVV10": [-17.3, -11.7, -7.9, -5.1], "rev-vdW-DF2": [-17.3, -11.7, -7.9, -5.1], "optB88-vdW": [-16.1, -10.7, -7.1, -4.4], "HSE06-D3(BJ)": [-20.3, -14.1, -9.9, -6.9], "ωB97M-V": [-20.1, -14.0, -9.8, -6.8], "spread": [4.2, 3.4, 2.8, 2.5]}}, "log10_rate_per_site_per_second_if_it_were_the_only_reaction": {"r²SCAN+rVV10": [-25.2, -22.9, -21.4, -20.3], "rev-vdW-DF2": [-27.9, -25.2, -23.4, -22.0], "optB88-vdW": [-24.3, -21.8, -20.5, -19.5], "HSE06-D3(BJ)": [-27.9, -23.8, -22.1, -21.0], "ωB97M-V": [-27.8, -24.7, -22.9, -21.7], "spread": [3.6, 3.4, 2.9, 2.5]}}]}, "run_times": ["placing of the adsorbate's starts, by geometry alone: 4 s on 4 vCPUs (Intel Xeon).", "relaxations with a learned potential, and not DFT, 2 runs (123 atoms): 2 to 37 s each on one shared H100.", "anneals by molecular dynamics, and relaxations with a learned potential, and not DFT, 3 runs (112 to 123 atoms): 28 to 35 s each on one shared H100.", "search for poses with the learned potential PET-MAD-S 1.6.0 and D3 (123 atoms): 1,167 s on 16 vCPUs (AMD EPYC).", "r²SCAN+rVV10 relaxation, with the learned potential PET-MAD choosing the steps, 14 runs (102 to 123 atoms): 47 to 644 s each on 16 vCPUs (AMD EPYC, Intel Xeon).", "r²SCAN+rVV10 single point, with a search for lower electronic states, 20 runs (102 to 123 atoms): 112 to 979 s each on 16 vCPUs (AMD EPYC, Intel Xeon).", "r²SCAN+rVV10 relaxation of a molecule in the DFT code, with the learned potential PET-MAD choosing the steps, 2 runs (11 to 21 atoms): 28 to 114 s each on 8 vCPUs (AMD EPYC, Intel Xeon).", "r²SCAN+rVV10 single point of a molecule in the DFT code, with a search for lower electronic states, 2 runs (11 to 21 atoms): 63 to 163 s each on 8 vCPUs (AMD EPYC, Intel Xeon).", "search for the step's paths with the learned potential PET-MAD and D3(BJ), 2 runs (123 atoms): 4,325 to 10,389 s each on 32 vCPUs (AMD EPYC).", "first guesses at the step's saddles with the learned potential PET-MAD and D3(BJ), 2 runs (123 atoms): 468 to 706 s each on 16 vCPUs (AMD EPYC, Intel Xeon).", "searches for saddles and their ends with a learned potential, and not DFT, 6 runs (123 atoms): 13 to 603 s each on one shared H100.", "turning groups about their bonds, with no energies, 2 runs: 3 s each on 4 vCPUs (Intel Xeon).", "checks of the proposed structures with the learned potential PET-MAD and D3(BJ), 2 runs (123 atoms): 209 to 310 s each on 8 vCPUs (Intel Xeon).", "r²SCAN+rVV10 search for saddles and their ends in the DFT code, with the learned potential PET-MAD choosing the steps, 2 runs (123 atoms): 3,316 to 4,157 s each on 32 vCPUs (Intel Xeon).", "rev-vdW-DF2 single point of a molecule in the DFT code, with a search for lower electronic states, 2 runs (11 to 21 atoms): 24 to 79 s each on 8 vCPUs (AMD EPYC, Intel Xeon).", "optB88-vdW single point of a molecule in the DFT code, with a search for lower electronic states, 2 runs (11 to 21 atoms): 28 to 77 s each on 8 vCPUs (AMD EPYC, Intel Xeon).", "HSE06-D3(BJ) single point of a molecule in the DFT code, with a search for lower electronic states (21 atoms): 12 s on one H200.", "ωB97M-V single point of a molecule in the DFT code, with a search for lower electronic states (21 atoms): 16 s on one H200.", "HSE06-D3(BJ) single point of a molecule in the DFT code, with a search for lower electronic states (11 atoms): 29 s on 8 vCPUs (AMD EPYC).", "ωB97M-V single point of a molecule in the DFT code, with a search for lower electronic states (11 atoms): 201 s on 8 vCPUs (Intel Xeon).", "rev-vdW-DF2 single point, with a search for lower electronic states, 2 runs (102 to 123 atoms): 45 to 153 s each on 16 vCPUs (AMD EPYC, Intel Xeon).", "optB88-vdW single point, with a search for lower electronic states, 2 runs (102 to 123 atoms): 48 to 71 s each on 16 vCPUs (AMD EPYC).", "HSE06-D3(BJ) single point, with a search for lower electronic states (102 atoms): 17 s on one H200.", "ωB97M-V single point, with a search for lower electronic states (102 atoms): 52 s on one H200.", "rev-vdW-DF2 single points on 4 structures in the DFT code, with a search for lower electronic states (123 atoms): 813 s on 16 vCPUs (Intel Xeon).", "optB88-vdW single points on 4 structures in the DFT code, with a search for lower electronic states (123 atoms): 484 s on 16 vCPUs (AMD EPYC).", "HSE06-D3(BJ) single points on 4 structures in the DFT code, with a search for lower electronic states (123 atoms): 2,459 s on 16 vCPUs (AMD EPYC).", "a run of the DFT code that needed more memory, 2 runs (112 to 123 atoms): 1,983 to 4,731 s each on 16 vCPUs (AMD EPYC, Intel Xeon).", "ωB97M-V single points on 4 structures in the DFT code, with a search for lower electronic states (123 atoms): 7,478 s on 32 vCPUs (Intel Xeon).", "rev-vdW-DF2 single points on 5 structures in the DFT code, with a search for lower electronic states (123 atoms): 714 s on 16 vCPUs (Intel Xeon).", "optB88-vdW single points on 5 structures in the DFT code, with a search for lower electronic states (123 atoms): 339 s on 16 vCPUs (AMD EPYC).", "HSE06-D3(BJ) single points on 5 structures in the DFT code, with a search for lower electronic states (123 atoms): 6,057 s on 16 vCPUs (Intel Xeon).", "ωB97M-V single points on 5 structures in the DFT code, with a search for lower electronic states (123 atoms): 4,792 s on 32 vCPUs (AMD EPYC).", "r²SCAN+rVV10 force constants by finite differences in the DFT code, 13 runs (102 to 123 atoms): 220 to 1,590 s each on 16 vCPUs (AMD EPYC, Intel Xeon).", "r²SCAN+rVV10 force constants by finite differences in the DFT code, 2 runs (11 to 21 atoms): 532 to 819 s each on 8 vCPUs (AMD EPYC, Intel Xeon).", "HSE06-D3(BJ) single point, with a search for lower electronic states (123 atoms): 581 s on 16 vCPUs (AMD EPYC).", "ωB97M-V single point, with a search for lower electronic states (123 atoms): 4,546 s on 16 vCPUs (Intel Xeon)."]}